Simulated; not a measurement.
{"formula": "Cs2FeCr(CN)6", "space_group": "Fm-3m", "property": "effective masses", "method": {"name": "r²SCAN without spin–orbit coupling or phonons, as the bare bands' conductivity masses, averaged over each edge's carriers at 300 K", "program": "The DFT code and BoltzTraP2 26.3.1"}, "notes": ["The distance to the next band is the least at one k-point, among the states within 0.1 eV of the edge.", "The masses are averaged over magnetic domains.", "A density-of-states mass is that of one band with both spins which would hold as many carriers.", "The moments are held in their order, which a real crystal may have lost at 300 K. Another order, even of nearly the same energy, can halve or double a heavy mass.", "The remaining notes are on the crystal's structure and ground state.", "r²SCAN can choose the wrong magnetic order, or give one to a crystal that really has none."], "caution": "Some of these results are doubtful; see the notes after them.", "structure": {"cell": {"a": 10.133}, "sites": [["Cs", "8c", 0.25, 0.25, 0.25], ["Fe", "4a", 0, 0, 0], ["Cr", "4b", 0.5, 0.5, 0.5], ["C", "24e", 0.1861, 0, 0], ["N", "24e", 0.3017, 0, 0]], "relaxed_in": "r²SCAN", "starting_structure": "a calculated one from the Open Quantum Materials Database"}, "values": {"electron_mass_mₑ": 4.7, "electron_density_of_states_mass_mₑ": 7.8, "effective_density_of_conduction_states_at_300_K_per_cm3": 5.5e+20, "conduction_bottom_at": "L", "distance_to_the_next_conduction_band_of_its_spin_eV": 0.0, "distance_to_the_conduction_bottom_of_the_other_spin_eV": 1.09, "hole_mass_mₑ": 3.4, "hole_density_of_states_mass_mₑ": 3.6, "effective_density_of_valence_states_at_300_K_per_cm3": 1.7e+20, "valence_top_at": "X", "distance_to_the_next_valence_band_of_its_spin_eV": 2.63, "distance_to_the_valence_top_of_the_other_spin_eV": 1.22}, "ground_state": {"method": "r²SCAN", "program": "dft", "energy_above_hull_meV_per_atom": 43, "magnetic_order": "ferromagnetic", "kind_of_order_is_decided_in_this_method": false}, "notes_on_the_results": {"notes": ["HSE06 puts the conduction bottom at Γ, so the electrons' masses may differ from these.", "The gap of these bands, 0.38 eV, is well under HSE06's, 1.76, but HSE06 can overstate the gaps of such compounds, so either may be the nearer.", "The real crystal may be a metal, without these band edges.", "The remaining notes are on the crystal's structure and ground state.", "A distortion to a lower symmetry strains the crystal by up to 1.0% and shifts atoms by up to 0.04 Å, which is averaged out in the structure that is given.", "Without a U, the gap in r²SCAN of a compound with moments on an open d shell can be several times too narrow."], "on_the_method": {"known_error": "We have no test on magnets or on bands as narrow as its electrons' and holes', whose masses depend strongly on the functional, and whose real carriers often hop as small polarons."}}, "run_times": {"this_property": ["r²SCAN single point with band energies, 5 runs (16 atoms, 175 k-points, spin-polarised): from 7 s (bands at 32 k-points) to 68 s (bands at 320 k-points) on 16 vCPUs, summing to 3.6 min.", "BoltzTraP2, band interpolation and Boltzmann transport (16 atoms, 3 bands, 370 irreducible k-points): 3 s on 4 vCPUs (Intel Xeon).", "Together these used 58 vCPU-minutes."]}}